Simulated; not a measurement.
{"formula": "CsKFe2S4", "space_group": "C2", "property": "orbital make-up of the electronic states", "method": {"name": "r²SCAN+rVV10, with Löwdin's projections of the states", "program": "our DFT code", "known_error": "In our tests on 61 crystals, our DFT code and VASP agreed within 0.05 eV on a centre and 1 point on a share nine times in ten, but another choice of orbitals often changes a share by 10 to 60% of itself, and typically moves a centre by 0.1 eV, or by 0.3 for an early metal's d and 0.7 for a metal's p."}, "notes": ["Our DFT code projects the states on free atoms' orbitals, made orthogonal by Löwdin's method, and our own script averages over energy, so counts and shares are approximate.", "A shell's centre is the mean energy of the middle 80% of its filled states, over all its element's atoms, and its marks are the means around their 10% and 90% points. Its count includes its share of the bonds, so a formally empty shell has one too.", "Energies are from the valence-band top, and states are counted down to −12 eV, or −17 for Cs 5p, K 3p and S 3p. A shell may have gaps between its marks, so its centre is a mean and needn't be a level. Weight in a distant band can pull a mark far out, and the centre too.", "The shares of the highest filled and the lowest empty state are means over any states that are degenerate with them. Those within 0.3 eV can differ, since a flatter band nearby can outweigh that state.", "The rest of the states lies in shells that aren't named, such as most elements' outer s, or in no orbital, as between the atoms. Most metals' empty p shells aren't projected on, so their neighbours' counts and shares take in part of that weight.", "The empty d shell of Cs isn't projected on, so the other atoms' shares take in part of that weight.", "These states are calculated without spin–orbit coupling, which would split Cs 5p.", "The remaining notes are on the crystal's structure and ground state.", "Without a U, the gap in r²SCAN+rVV10 of a compound with moments on an open d shell can be several times too narrow.", "r²SCAN+rVV10 can choose the wrong magnetic order, or give one to a crystal that really has none."], "values": {"filled_shells": {"Cs 5p": {"electrons_per_atom": 6.0, "centre_eV": -7.87, "lower_mark_eV": -8.0, "upper_mark_eV": -7.3}, "K 3p": {"electrons_per_atom": 6.0, "centre_eV": -13.84, "lower_mark_eV": -13.9, "upper_mark_eV": -13.7}, "Fe 3d": {"electrons_per_atom": 6.3, "centre_eV": -3.65, "lower_mark_eV": -4.9, "upper_mark_eV": -1.2}, "S 3p": {"electrons_per_atom": 4.9, "centre_eV": -2.52, "lower_mark_eV": -4.6, "upper_mark_eV": -0.6}}, "shares_within_0.3_eV_of_the_valence_band_top_percent": {"S 3p": 80, "Fe 3d": 18, "the rest": 3}, "shares_within_0.3_eV_of_the_conduction_band_bottom_percent": {"Fe 3d": 79, "S 3p": 16, "the rest": 5}, "shares_of_the_highest_filled_state_percent": {"S 3p": 82, "Fe 3d": 16, "the rest": 2}, "shares_of_the_lowest_empty_state_percent": {"Fe 3d": 85, "S 3p": 9, "the rest": 6}}, "structure": {"cell": {"a": 7.189, "b": 11.79, "c": 5.448, "beta": 112.12}, "sites": [["Cs", "2a", 0, 0, 0], ["K", "2b", 0, 0.2888, 0.5], ["Fe", "2a", 0, 0.6466, 0], ["Fe", "2b", 0, 0.6512, 0.5], ["S", "4c", 0.1837, 0.5419, 0.3455], ["S", "4c", 0.1941, 0.7518, 0.8499]], "relaxed_in": "r²SCAN+rVV10", "starting_structure": "a calculated one from the Open Quantum Materials Database"}, "ground_state": {"method": "r²SCAN+rVV10", "program": "our DFT code", "energy_above_hull_meV_per_atom": 14, "magnetic_order": "ferrimagnetic"}, "notes_on_the_results": {"notes": ["The highest energy at which Cs 5p holds most of the states is −7.71 eV, and the next band begins 2.25 eV above that. The highest energy at which K 3p holds most of the states is −13.76 eV, and the next band begins 0.45 eV above that.", "The remaining notes are on the crystal's structure and ground state.", "Its opposed Fe moments are equal, as in an antiferromagnet, and it counts as ferrimagnetic only because no symmetry relates their sites."]}, "run_times": {"this_property": ["Our DFT code, r²SCAN+rVV10 single point with density of states (8 atoms, 5×5×5 k-mesh, 1,100-point k-mesh for the density of states, spin-polarised): 65 s on 16 vCPUs (AMD EPYC)."]}}